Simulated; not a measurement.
{"formula": "Fe4Ni15Sn", "space_group": "P4/mmm", "property": "plasma frequency and Fermi velocity", "method": {"name": "r²SCAN", "program": "The DFT code and BoltzTraP2 26.3.1", "known_error": "In our tests on 28 metals, its plasma frequencies missed the measured ones by 13% in the median and were mostly too high, most of all in the magnets Fe and FeSn, at 1.7 and 2.6 times the measured."}, "notes": ["BoltzTraP2 interpolated the bands from 4023 irreducible k-points. The sums over the Fermi surface are at 300 K, without spin–orbit coupling. The plasma frequency is Drude's, unscreened. All electrons are taken to have one mean free path λ, which isn't calculated. Correlations that make electrons heavier are left out.", "These are the figures of the magnetic order that is given, and can change much with that order.", "The remaining notes are on the crystal's structure and ground state.", "r²SCAN puts the magnetic metals Cr, Fe and Co too low in energy beside many of their compounds, so one that has been made can seem unstable, most of all where that element is among its competing phases.", "r²SCAN can give a metal moments that are too large, or that the real one lacks, and can choose the wrong order."], "caution": "The crystal's structure or ground state is in some doubt; see the notes after the results.", "values": {"plasma_frequency_eV": 4.67, "rms_fermi_velocity_1e5_m_per_s": 4.16, "resistivity_times_mean_free_path_1e-16_ohm_m2": 13.3, "lowest_plasma_frequency_eV": 3.96, "highest_plasma_frequency_eV": 4.98, "resistivity_times_mean_free_path_along_best_axis_1e-16_ohm_m2": 11.4, "resistivity_times_mean_free_path_along_worst_axis_1e-16_ohm_m2": 20.3, "spin_polarisation_of_current_percent": 73}, "structure": {"cell": {"a": 3.559, "c": 17.701}, "sites": [["Fe", "2g", 0, 0, 0.2063], ["Fe", "2g", 0, 0, 0.402], ["Ni", "1c", 0.5, 0.5, 0], ["Ni", "2e", 0, 0.5, 0.5], ["Ni", "2h", 0.5, 0.5, 0.2063], ["Ni", "2h", 0.5, 0.5, 0.4022], ["Ni", "4i", 0, 0.5, 0.1101], ["Ni", "4i", 0, 0.5, 0.3044], ["Sn", "1a", 0, 0, 0]], "relaxed_in": "r²SCAN", "starting_structure": "a calculated one from the Alexandria database"}, "ground_state": {"method": "r²SCAN", "program": "dft", "energy_above_hull_meV_per_atom": 13, "magnetic_order": "ferromagnetic", "kind_of_order_is_decided_in_this_method": false}, "notes_on_the_results": {"notes": ["The plasma frequency is 4.98 eV in the ab plane and 3.96 along c, with a root mean square of 4.67.", "The resistivity times λ is 11.4 × 10⁻¹⁶ Ω m² in the ab plane and 20.3 along c, with a harmonic mean of 13.3.", "The mean plasma frequency is 4.35 eV for the majority spin and 1.70 eV for the minority spin, which add in squares. In these sums the two spins have 0.14 and 0.40 states per eV and atom, with root-mean-square velocities of 7.71 and 1.75 × 10⁵ m/s. With one relaxation time, the current's spin polarisation is 73%, in favour of the majority spin.", "The remaining notes are on the crystal's structure and ground state.", "The magnetic order is undecided, since the lowest states are too close to rank with confidence."]}, "run_times": {"this_property": ["r²SCAN single point with band energies, 47 runs (20 atoms, 968 k-points, spin-polarised): from 40 s (bands at 45 k-points) to 4.7 min (bands at 191 k-points) on 16 vCPUs, summing to 92 min.", "BoltzTraP2, band interpolation and Boltzmann transport, 5 runs (20 atoms, 35 bands): from 12 s (45 irreducible k-points) to 49 s (1,512 irreducible k-points) on 4 vCPUs (AMD EPYC), summing to 2.5 min.", "BoltzTraP2, band interpolation and Boltzmann transport (20 atoms, 35 bands, 4,023 irreducible k-points): 1.9 min on 32 vCPUs (Intel Xeon).", "Together these used 26 vCPU-hours."]}}